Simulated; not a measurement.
{"formula": "CaMgSiO4", "space_group": "Pnma", "property": "pair of antisites", "of": {"defect": "Ca and Mg on each other's sites", "charge": 0}, "method": {"name": "r²SCAN supercell, relaxed in a fixed cell", "program": "dft", "known_error": "It wasn't checked against measurement; in our tests larger cells changed it by up to 0.52 eV, and may change it by more where the two atoms aren't neighbours or leave their sites."}, "notes": ["Two nearby atoms of unlike elements, from among Ca, Mg and Si, were exchanged in a supercell of 112 atoms that repeats every 11.5 Å, and all atoms were relaxed in the fixed cell.", "Only the neutral defect was calculated, though in a crystal with a gap a charged one may cost less.", "The remaining notes are on the crystal's structure and ground state.", "The gap in r²SCAN is typically 20 to 30% too narrow, by our tests."], "caution": "The crystal's structure or ground state is in some doubt; see the notes after the results.", "values": {"energy_to_exchange_two_nearby_atoms_eV": 0.96}, "structure": {"cell": {"a": 11.091, "b": 6.366, "c": 4.815}, "sites": [["Ca", "4c", 0.2236, 0.25, 0.4777], ["Mg", "4a", 0, 0, 0], ["Si", "4c", 0.4194, 0.25, 0.911], ["O", "4c", 0.0518, 0.25, 0.7476], ["O", "4c", 0.4232, 0.25, 0.2469], ["O", "8d", 0.1469, 0.5448, 0.2723]], "relaxed_in": "r²SCAN", "starting_structure": "a measured one from the Crystallography Open Database"}, "ground_state": {"method": "r²SCAN", "program": "dft", "energy_above_hull_meV_per_atom": 0, "magnetic_order": "none"}, "notes_on_the_results": {"notes": ["The cheapest pair is Ca–Mg (3.46 Å), whose exchange takes 0.96 eV.", "The mean distance to the atoms that were nearest to each site goes from 2.36 to 2.22 Å with Mg on Ca's site (6 O, which end at 2.09 to 2.41 Å) and from 2.12 to 2.30 Å with Ca on Mg's site (6 O).", "The crystal's gap in r²SCAN is 5.46 eV, and the swap leaves no level deep in it, and no free electrons or holes.", "A learned potential (PET-OMat) gave DFT its first guesses, and found no other low minimum by pushing the atoms around this pair, leaving aside any in which it goes back. Also relaxed: Ca–Mg (3.87 Å), 0.10 eV higher; Ca–Mg (3.74 Å), 0.10 eV higher. Further pairs were relaxed only with that potential, which puts Mg–Si (2.69 Å), Ca–Si (3.01 Å) and Ca–Si (3.42 Å) higher, though it can misrank them.", "The remaining notes are on the crystal's structure and ground state.", "Learned potentials relaxed some other structures of this formula and put them higher, and DFT didn't calculate them, so one may still be lower."]}, "run_times": {"this_property": ["The learned potential PET-OMat, relaxations of a supercell with an antisite pair (112 atoms, 6 defect positions): 1.7 min on 16 vCPUs (Intel Xeon).", "r²SCAN relaxation in a fixed cell, 4 runs (112 atoms, 4 k-points): from 24 s (4 steps) to 42 s (5 steps) on 16 vCPUs (Intel Xeon), summing to 2.3 min.", "r²SCAN single point, 9 runs (112 atoms): from 43 s (4 k-points, spin-polarised) to 3.0 min (16 k-points) on 16 vCPUs (Intel Xeon), summing to 12 min.", "r²SCAN single point, 2 runs (28 atoms): 19 s (16 k-points) and 21 s (64 k-points) on 4 vCPUs (Intel Xeon 6975P-C).", "Together these used 4.2 vCPU-hours.", "Its runs, timed or not, include those on the perfect crystal."]}}